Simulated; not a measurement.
{"formula": "In3GaO6", "space_group": "R-3", "property": "point defect", "of": {"defect": "O vacancy", "site": ["O", "18f", 0.0241, 0.2036, 0.4026]}, "method": {"name": "DD-RSH-CAM supercell at one k-point, with the atoms held where r²SCAN left them after a search in PBEsol, and corrected for its size", "program": "VASP 6.6.1, with our DFT code for the band gap and the permittivities, and pydefect 0.10.1 for the correction", "known_error": "Seven anion vacancies' levels were 0.2 eV from measured ones on average."}, "notes": ["The remaining notes are on the crystal's structure and ground state.", "The gap of an oxide of Zn, Cd, In or tetravalent Sn in r²SCAN is often half the real one."], "caution": "Some of these results are doubtful; see the notes after them.", "values": {"host_band_gap_eV": 4.09, "stable_charges": [2, 1, 0], "further_charges_may_be_stable": true, "transition_levels": [{"charges": "+2/+1", "above_valence_band_eV": 3.62, "below_conduction_band_eV": 0.48}, {"charges": "+1/0", "above_valence_band_eV": 3.7, "below_conduction_band_eV": 0.39}]}, "structure": {"cell": {"a": 8.94, "c": 10.578}, "sites": [["In", "18f", 0.0426, 0.2667, 0.2067], ["Ga", "3a", 0, 0, 0], ["Ga", "3b", 0, 0, 0.5], ["O", "18f", 0.0241, 0.2036, 0.4026], ["O", "18f", 0.0268, 0.185, 0.883]], "relaxed_in": "r²SCAN", "starting_structure": "a calculated one from the Alexandria database"}, "ground_state": {"method": "r²SCAN", "program": "our DFT code", "energy_above_hull_meV_per_atom": 20, "magnetic_order": "none"}, "notes_on_the_results": {"notes": ["Charges from +2 to 0 were calculated, in a supercell of 80 atoms whose images lie 10.6 Å apart. There, at one mean-value k-point, away from Γ, VASP relaxed eight defect structures with PBEsol, and then, with r²SCAN, the best at each charge that the defect held. A relaxation stops, often at its first step in the second functional, once it is predicted to gain under 4 meV more in the first or 8 meV in the second, and that gain is counted. One that runs out of steps may have up to 50 meV left. The size correction (after Kumagai and Oba) uses a static permittivity of 10.4 to 11.8 by axis. Of two sites it is on the one that is lowest at a charge of +2, by 0.11 eV in PBEsol. Its other charges were started only there, and on another site its levels may differ.", "VASP then ran DD-RSH-CAM on three of the defect's structures and on the perfect cell, with the atoms held. Those are the states that were stable in r²SCAN or might become so, and the hybrid hasn't tested any other charge. The valence-band top is the perfect cell's highest level, moved by r²SCAN's step from its k-point to the true top, and the gap of 4.1 eV is DD-RSH-CAM's by our DFT code. DD-RSH-CAM's share of exact exchange falls from 100% at short range to 24% at long range, which is the inverse of the crystal's electronic permittivity, and is half way between at 0.3 Å.", "As the Fermi level rises through the gap, the defect's charge goes from +2 to +1, then 0. (+2/+1) lies 3.62 eV above the valence-band top and 0.48 eV below the conduction-band bottom. (+1/0) lies 3.70 eV above the valence-band top and 0.39 eV below the conduction-band bottom. No negative state was found to be stable in the gap.", "Counting from the valence-band top, the study from r²SCAN's energies, in HSE06's gap of 3.0 eV, has (+2/+1) at 2.70 eV; (+1/0) at 2.76 eV. That puts (+2/+1) 0.29 eV and (+1/0) 0.23 eV below HSE06's conduction-band bottom.", "At a charge of +2, its nearest Ga (at first 2.01 Å away) moves about 0.25 Å outwards, and its 3 nearest In (at first 2.13 to 2.25 Å away) move about 0.2 Å outwards. At a charge of +1, with one unpaired electron and 31% of the atoms' spin on one In and one O, its nearest Ga (at first 2.01 Å away) moves about 0.2 Å outwards, and its 3 nearest In (at first 2.13 to 2.25 Å away) move about 0.1 Å outwards. At a charge of 0, its nearest Ga (at first 2.01 Å away) moves about 0.15 Å outwards, and its 3 nearest In (at first 2.13 to 2.25 Å away) move by up to 0.1 Å outwards and 0.3 Å inwards.", "No run was made at a negative charge, since the search stops where PBEsol shows no level of the defect's own for more electrons, so such a state isn't ruled out.", "The charge +1 is stable by only 0.04 eV, which is within this method's error, so it may not be stable at all. In our tests on nine oxides of Zn, Cd or main-group metals, DD-RSH-CAM's gap was always wider than the measured one, by 0.7 eV on average. So this gap may be too wide, and levels may lie nearer one edge or both than is given."]}, "run_times": {"this_property": ["Our DFT code, r²SCAN DFPT permittivity and Born charges with their ground state (20 atoms, 54 k-points, further k-points of its own for the field's response): 44 s on 16 vCPUs (AMD EPYC).", "Our DFT code, RPA@r²SCAN dielectric matrix at one q-point with its ground state (20 atoms, 4 k-points, 1,018 empty bands, 150 eV screening cutoff): 20 s on 16 vCPUs (AMD EPYC).", "Our DFT code, DD-RSH-CAM single point (20 atoms, 54 k-points): 71 s on 16 vCPUs (AMD EPYC).", "Our DFT code, DD-RSH-CAM's screened stand-in single point with band energies (20 atoms, 54 k-points, bands at 2 k-points): 1.7 min on 16 vCPUs (AMD EPYC).", "Our DFT code, r²SCAN single point (20 atoms, 54 k-points): 14 s on 4 vCPUs (Intel Xeon).", "Our DFT code, HSE06 single point with band energies (20 atoms, 54 k-points, bands at 2 k-points): 84 s on 16 vCPUs (AMD EPYC).", "Our DFT code, r²SCAN single point with band energies (20 atoms, 81 k-points, bands at 4 k-points): 14 s on 4 vCPUs (AMD EPYC).", "Our DFT code, r²SCAN DFPT Γ-point phonons, permittivity and Born charges with their ground state (20 atoms, 54 k-points, further k-points of its own for the field's response): 79 s on 16 vCPUs (AMD EPYC).", "pydefect, finite-size charge corrections, 9 runs: 2 to 3 s each on 4 vCPUs (AMD EPYC), summing to 23 s.", "Its runs, timed or not, include those on the perfect crystal, and the semilocal search for the defect's structures."]}}